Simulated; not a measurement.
{"formula": "Cs2Sb", "space_group": "Pnma", "property": "relaxed structure and formation energy", "method": {"name": "r²SCAN+rVV10", "program": "dft", "known_error": "On compounds with a large volume per atom in our tests, it missed measured formation enthalpies by 0.06 eV per atom and volumes by 1.7% on average. Its competing phases and elements may have used one too. Put on one zero, their energies agreed within 0.13 meV per atom in nine of ten, but about one magnetic run in fifty ended in another state."}, "notes": ["The values with spin–orbit coupling rest on a further run, with no atom moved. All the others leave it out.", "The hull is built from a list of measured and predicted phases of these elements, in the same method. Most of those were relaxed by a learned potential and then loosely by DFT, which in a few left the potential's cell as it was.", "A label such as Cs1 counts that element's sites, in the structure's order.", "The formation energy is relative to bcc Cs and rhombohedral Sb.", "Without spin–orbit coupling, a narrow gap in r²SCAN+rVV10 of a compound of Sb, Te, Hg or Tl can be too wide as well as too narrow."], "caution": "Some of these results are doubtful; see the notes after them.", "structure": {"cell": {"a": 16.051, "b": 6.346, "c": 11.129}, "sites": [["Cs", "4c", 0.0048, 0.25, 0.1727], ["Cs", "4c", 0.207, 0.25, 0.9123], ["Cs", "4c", 0.255, 0.25, 0.245], ["Cs", "4c", 0.4416, 0.25, 0.918], ["Sb", "4c", 0.1665, 0.25, 0.569], ["Sb", "4c", 0.347, 0.25, 0.5959]], "relaxed_in": "r²SCAN+rVV10", "before_relaxation": {"source": "a measured one from the Crystallography Open Database", "space_group": "Pnma", "cell": {"a": 15.985, "b": 6.319, "c": 10.995}, "sites": [["Cs", "4c", 0.0065, 0.25, 0.1743], ["Cs", "4c", 0.2044, 0.25, 0.9059], ["Cs", "4c", 0.2561, 0.25, 0.2398], ["Cs", "4c", 0.4393, 0.25, 0.9136], ["Sb", "4c", 0.1618, 0.25, 0.5629], ["Sb", "4c", 0.3436, 0.25, 0.5916]]}}, "values": {"formation_energy_eV_per_atom": -0.617, "energy_above_hull_meV_per_atom": 0, "cohesive_energy_eV_per_atom": 2.07, "band_gap_eV": 0.59, "gap_is_direct": false, "least_direct_gap_eV": 0.7, "density_g_per_cm3": 4.54, "volume_Å3_per_atom": 47.23, "magnetic_order": "none", "formation_energy_with_spin_orbit_eV_per_atom": -0.619, "band_gap_with_spin_orbit_eV": 0.54, "least_direct_gap_with_spin_orbit_eV": 0.6, "dimensions_of_bonding": 3, "is_polar": false, "nearest_neighbours_Å": {"Sb–Sb": 2.91, "Cs–Sb": 3.61, "Cs–Cs": 3.73}, "neighbours": {"Cs1": "3 Sb (1 at 3.92 and 2 at 4.06 Å) and 8 Cs at 4.10 to 4.75 Å", "Cs2": "7 Cs (4 at 3.73 to 3.78 and 3 at 4.35 to 4.75 Å) and 6 Sb at 3.87 to 4.18 Å", "Cs3": "5 Cs at 3.73 to 4.11 Å and 6 Sb (1 at 3.88, 4 at 3.94 and 1 at 4.18 Å)", "Cs4": "4 Sb (1 at 3.61, 1 at 3.89 and 2 at 3.99 Å) and 7 Cs at 3.77 to 4.71 Å", "Sb1": "1 Sb at 2.91 Å and 9 Cs at 3.61 to 4.15 Å", "Sb2": "1 Sb at 2.91 Å and 10 Cs at 3.87 to 4.18 Å"}, "lowest_mixture_of_other_formulas": [{"formula": "Cs3Sb", "space_group": "Pmmn", "share_of_atoms": 0.571, "formation_energy_eV_per_atom": -0.578, "structure_is_from": "our own calculations"}, {"formula": "Cs5Sb4", "space_group": "C2/m", "share_of_atoms": 0.429, "formation_energy_eV_per_atom": -0.626, "structure_is_by_analogy": true}], "energy_above_that_mixture_meV_per_atom": -18}, "measured": ["Measured at an unlisted temperature: a = 15.985 Å, b = 6.319 Å and c = 10.995 Å (Hirschle and Röhr, Zeitschrift für anorganische und allgemeine Chemie 626, 1992, 2000; COD 1526333). The relaxed volume is 2.1% larger. In the measured cell, the relaxed fractional coordinates put every atom within 0.11 Å of its measured place.", "Measured: volume 46.27 Å³/atom (diffraction)."], "notes_on_the_results": {"notes": ["DFT reaches this structure both by itself and after a learned potential has taken the relaxation's first steps. No distortion of lower symmetry was looked for, except any that an order of spins or orbitals brings, so the crystal may be unstable against one.", "With a gap as narrow as this crystal's, r²SCAN+rVV10 can put the wrong valley lowest, as it does in Ge.", "Learned potentials relaxed some other structures of this formula and put them higher, and DFT didn't calculate them, so one may still be lower.", "No moments survive from a start with parallel spins.", "The band gap is indirect, from a point near k = (0.37, 0.26, 0) to Γ. At their nearest, the two edges' k-points lie 0.30 Å⁻¹ apart. The least direct gap lies at Γ. Here k is in the reciprocal axes of the conventional cell."]}, "run_times": {"relaxation_and_ground_state": ["r²SCAN+rVV10 single point, 2 runs (24 atoms, spin-polarised): 23 s (12 k-points) and 33 s (8 k-points) on 16 vCPUs.", "r²SCAN+rVV10 single point (24 atoms, 12 k-points): 17 s on 4 vCPUs (AMD EPYC).", "r²SCAN+rVV10 relaxation, 3 runs (24 atoms): from 15 s (36 k-points, 2 steps) to 67 s (24 k-points, 7 steps) on 16 vCPUs, summing to 1.8 min.", "r²SCAN+rVV10 single point with band energies, 3 runs (24 atoms, 24 k-points): from 11 s (bands at 10 k-points) to 39 s (bands at 55 k-points) on 16 vCPUs (AMD EPYC), summing to 65 s.", "r²SCAN+rVV10+SOC single point with band energies (24 atoms, 12 k-points, bands at 12 k-points): 35 s on 16 vCPUs (AMD EPYC).", "Together these used 72 vCPU-minutes."]}}